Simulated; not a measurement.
{"formula": "MgZr2Au6", "space_group": "C2/m", "property": "orbital make-up of the electronic states", "method": {"name": "r²SCAN, with Löwdin's projections of the states", "program": "our DFT code", "known_error": "In our tests on 61 crystals, our DFT code and VASP agreed within 0.05 eV on a centre and 1 point on a share nine times in ten, but another choice of orbitals often changes a share by 10 to 60% of itself, and typically moves a centre by 0.1 eV, or by 0.3 for an early metal's d and 0.7 for a metal's p."}, "notes": ["Our DFT code projects the states on free atoms' orbitals, made orthogonal by Löwdin's method, and our own script averages over energy, so counts and shares are approximate.", "A shell's centre is the mean energy of the middle 80% of its filled states, over all its element's atoms, and its marks are the means around their 10% and 90% points. Its count includes its share of the bonds, so a formally empty shell has one too.", "Energies are from the Fermi level, and states are counted down to −12 eV, or −17 for Zr 4d. A shell may have gaps between its marks, so its centre is a mean and needn't be a level. Weight in a distant band can pull a mark far out, and the centre too.", "Densities of states are of both spins, and are converged to about 5%, except beside narrow peaks and in dips. Those at the Fermi level are averaged over about 0.1 eV, so beside a steep edge they take in its tail.", "The rest of the states lies in shells that aren't named, such as most elements' outer s, or in no orbital, as between the atoms. Most metals' empty p shells aren't projected on, so their neighbours' counts and shares take in part of that weight.", "These states are calculated without spin–orbit coupling, which would split Au 5d."], "values": {"filled_shells": {"Zr 4d": {"electrons_per_atom": 3.2, "centre_eV": -2.8, "lower_mark_eV": -6.5, "upper_mark_eV": -0.3}, "Au 5d": {"electrons_per_atom": 9.6, "centre_eV": -5.0, "lower_mark_eV": -6.4, "upper_mark_eV": -3.4}}, "states_at_the_fermi_level_per_eV_per_atom": 0.38, "mean_states_per_eV_per_atom_in_ranges_from_the_fermi_level": {"−1.5 to 0 eV": 0.41, "−0.3 to 0 eV": 0.4, "0 to 0.3 eV": 0.31, "0 to 1.5 eV": 0.4}, "shares_at_the_fermi_level_percent": {"Zr 4d": 51, "Au 5d": 10, "the rest": 39}, "states_at_the_fermi_level_per_eV_per_atom_of_its_element": {"Zr 4d": 0.87, "Au 5d": 0.058}}, "structure": {"cell": {"a": 4.99, "b": 15.333, "c": 5.003, "beta": 119.56}, "sites": [["Mg", "2a", 0, 0, 0], ["Zr", "4h", 0, 0.1624, 0.5], ["Au", "4i", 0.331, 0, 0.6717], ["Au", "8j", 0.1672, 0.3334, 0.8318]], "relaxed_in": "r²SCAN", "starting_structure": "a calculated one from the Alexandria database"}, "ground_state": {"method": "r²SCAN", "program": "our DFT code", "energy_above_hull_meV_per_atom": 35, "magnetic_order": "none"}, "notes_on_the_results": {"notes": ["Within 1.5 eV of the Fermi level the density of states, per eV and atom and averaged over about 0.1 eV, is highest (0.62) at the upper end of that range. Within 1.5 eV of the Fermi level it is lowest (0.27) at +0.40 eV."]}, "run_times": {"this_property": ["Our DFT code, r²SCAN single point with density of states (9 atoms, 648 k-points, 3,840-point k-mesh for the density of states): 55 s on 16 vCPUs (AMD EPYC)."]}}